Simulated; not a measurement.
{"formula": "SrCeV2O8", "space_group": "I-4m2", "property": "effective masses", "method": {"name": "r²SCAN without spin–orbit coupling or phonons, as the bare bands' conductivity masses, averaged over each edge's carriers at 300 K", "program": "The DFT code and BoltzTraP2 26.3.1"}, "notes": ["A carrier's mass is the harmonic mean over directions.", "The distance to the next band is the least at one k-point, among the states within 0.1 eV of the edge.", "Values are capped at 50 mₑ. A heavier mass is only rough, and the interpolation's noise can make it far too light.", "Coordinates of k are in the reciprocal axes of the conventional cell.", "The remaining notes are on the crystal's structure and ground state.", "The gap in r²SCAN is typically 20 to 30% too narrow, by our tests."], "caution": "Some of these results are doubtful; see the notes after them.", "structure": {"cell": {"a": 7.351, "c": 6.404}, "sites": [["Sr", "2a", 0, 0, 0], ["Ce", "2c", 0, 0.5, 0.25], ["V", "2b", 0, 0, 0.5], ["V", "2d", 0, 0.5, 0.75], ["O", "8i", 0.1873, 0, 0.6594], ["O", "8i", 0.328, 0, 0.0711]], "relaxed_in": "r²SCAN", "starting_structure": "a calculated one, made by putting other elements into a structure from the Materials Project or the Crystallography Open Database and relaxing it with the learned potential PET-OMat"}, "values": {"electron_mass_mₑ": 28, "electron_masses_by_direction_mₑ": {"in the ab plane": "over 50", "along c": 12}, "electron_density_of_states_mass_mₑ": 39, "effective_density_of_conduction_states_at_300_K_per_cm3": 6.1e+21, "conduction_bottom_at": "zone-boundary point k = (0.5, 0.5, 0.5)", "distance_to_the_next_conduction_band_eV": 0.0, "hole_mass_mₑ": 3.9, "hole_masses_by_direction_mₑ": {"in the ab plane": 3.3, "along c": 6.0}, "hole_density_of_states_mass_mₑ": 7.2, "effective_density_of_valence_states_at_300_K_per_cm3": 4.8e+20, "valence_top_at": "Γ", "distance_to_the_next_valence_band_eV": 0.04}, "ground_state": {"method": "r²SCAN", "program": "dft", "energy_above_hull_meV_per_atom": 0, "magnetic_order": "none"}, "notes_on_the_results": {"notes": ["Electrons, whose edge lies at the zone-boundary point k = (0.5, 0.5, 0.5): 78 mₑ in the ab plane and 12.4 along c, with a harmonic mean of 28.2. Their density-of-states mass, with all bands and valleys, is 39.0 mₑ. At the edge's own wavevector, the next band lies 0.04 eV higher. Among the states within 0.1 eV of the edge, that vertical distance falls to zero.", "HSE06 puts the conduction bottom at zone-boundary point k = (0.5, 0.5, 0), so the electrons' masses may differ from these.", "With spin–orbit coupling the valence top is at a point near k = (0.03, 0.01, 0.17), so the holes' masses may differ from these.", "The conduction band may be cerium's 4f, which r²SCAN misplaces."], "on_the_method": {"known_error": "We have no test on bands as narrow as its electrons' and holes', whose masses depend strongly on the functional, and whose real carriers often hop as small polarons."}}, "run_times": {"this_property": ["r²SCAN single point with band energies, 2 runs (12 atoms, 45 k-points): 9 s (bands at 2 k-points) and 17 s (bands at 40 k-points) on 4 vCPUs (Intel Xeon).", "r²SCAN single point with band energies, 4 runs (12 atoms, 45 k-points): from 16 s (bands at 194 k-points) to 32 s (bands at 320 k-points) on 16 vCPUs (Intel Xeon), summing to 1.7 min.", "BoltzTraP2, band interpolation and Boltzmann transport (12 atoms, 10 bands, 410 irreducible k-points): 10 s on 4 vCPUs (AMD EPYC).", "Together these used 30 vCPU-minutes."]}}